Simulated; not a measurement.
{"formula": "BPSe4", "space_group": "P222", "property": "refractive index and optical absorption", "method": {"name": "r²SCAN+rVV10 by independent particles, moved to HSE06's gap, without excitons, local fields, phonons or spin–orbit coupling", "program": "dft", "known_error": "In our tests on 54 crystals with direct gaps over 1.2 eV, it missed the refractive index measured below the gap by 3% on average, while Abbe numbers were about a quarter too high, and absorption near the edge was often only half the measured."}, "notes": ["Local fields would lower the index and the absorption most for light polarised perpendicular to its chains.", "The onsets share the error of HSE06's gap. In our tests on 150 semiconductors to which it gave 1 to 4 eV, HSE06 missed the measured gap by 0.3 eV on average, and was up to about 1 eV too narrow in ionic ones.", "The remaining notes are on the crystal's structure and ground state.", "The gap in r²SCAN+rVV10 is typically 20 to 30% too narrow, by our tests."], "structure": {"cell": {"a": 5.69, "b": 5.697, "c": 8.928}, "sites": [["B", "1a", 0, 0, 0], ["B", "1f", 0.5, 0, 0.5], ["P", "1b", 0.5, 0, 0], ["P", "1h", 0.5, 0.5, 0.5], ["Se", "4u", 0.2293, 0.208, 0.8786], ["Se", "4u", 0.2939, 0.2319, 0.3766]], "relaxed_in": "r²SCAN+rVV10", "starting_structure": "a calculated one from the Open Quantum Materials Database"}, "values": {"refractive_index_at_long_wavelengths": 2.56, "electronic_permittivity": 6.53, "refractive_index_at_589_nm": 2.8, "refractive_index_at_589_nm_by_polarisation": {"along a": 2.85, "along b": 2.83, "along c": 2.72}, "birefringence_at_long_wavelengths": 0.157, "birefringence_at_589_nm": 0.125, "abbe_number": null, "onset_of_direct_absorption_at_1_per_μm_eV": 2.47, "onset_above_band_gap_eV": 0.31, "onset_of_direct_absorption_at_10_per_μm_eV": 2.71, "direct_absorption_at_589_nm_per_μm": 0, "efficiency_of_an_ideal_solar_cell_0.5_μm_thick_by_direct_absorption_percent": 13.4}, "ground_state": {"method": "r²SCAN+rVV10", "program": "dft", "energy_above_hull_meV_per_atom": 57, "magnetic_order": "none"}, "notes_on_the_results": {"notes": ["Every transition is moved up by 0.59 eV, which makes the least direct gap 2.16 eV, as in HSE06. That is also its band gap.", "The transition across r²SCAN+rVV10's least direct gap, at Γ, is weak: its Kane energy 2|p|²/m is 0.36 eV, as a mean over polarisations (0.00 along a, 0.00 along b and 1.1 along c). The first transition at that point whose mean Kane energy is 1 eV or more lies 2.20 eV higher.", "Direct absorption that is under 1 per μm, but can still matter in a thick piece, begins at the least direct gap of 2.16 eV.", "Some polarisation reaches 1 per μm at 2.26 eV, and at 2.52 eV all of them do, a spread of 0.25 eV. By axis, it is first reached at 2.45 eV along a, 2.49 eV along b and 2.26 eV along c. In between, the strongest absorption falls back to 0.85 per μm, at 2.44 eV.", "Up to 9 eV, the mean ε₂, smoothed by 0.1 eV, has peaks of 9.1 at 4.8 eV and 8.0 at 7.5 eV.", "The mean index rises by 0.3623 from 656 to 486 nm, for an Abbe number of 5.0, which doesn't count, since the crystal absorbs at or near those wavelengths.", "Sunlight (AM1.5G) offers 11.3 mA/cm² above the band gap of 2.16 eV, of which a film 500 nm thick on a mirror, with no reflection at its front, absorbs 7.9. With only the radiative loss of a perfect absorber with that gap, a film's efficiency would be 13.4%."]}, "run_times": {"this_property": ["HSE06 single point with band energies (12 atoms, 32 k-points, bands at 3 k-points): 29 s on 16 vCPUs (AMD EPYC).", "r²SCAN+rVV10 single point with independent-particle optics (12 atoms, 72 k-points, 36-point k-mesh for the optics, 126 bands, k·p interpolation between the k-points): 50 s on 4 vCPUs (AMD EPYC).", "r²SCAN+rVV10 single point with independent-particle optics (12 atoms, 72 k-points, 1 k-point for the optics, 21 empty bands): 39 s on 4 vCPUs (AMD EPYC).", "Together these used 14 vCPU-minutes."]}}